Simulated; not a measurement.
{"formula": "RbLiPbSe2", "space_group": "C2/m", "property": "relaxed structure and formation energy", "method": {"name": "r²SCAN+rVV10", "program": "dft", "known_error": "On layered crystals in our tests, it missed measured formation enthalpies by 0.08 eV per atom and volumes by 1.9% on average. Its competing phases and elements may have used any of our builds. Put on one zero, their energies agreed within 0.13 meV per atom in nine of ten, but about one magnetic run in fifty ended in another state."}, "notes": ["The values with spin–orbit coupling rest on a further run, with no atom moved. All the others leave it out. In our tests on four compounds of Pb, formation energies lay 0.12 eV per atom below measured enthalpies on average without the coupling, and 0.03 below with it.", "The hull is built from a list of measured and predicted phases of these elements, in the same method. Most of those were relaxed by a learned potential and then loosely by DFT, which in a few left the potential's cell as it was.", "Without spin–orbit coupling, which lowers free atoms of Tl, Pb, Bi and Po, the cohesive energy is too high.", "A label such as Se1 counts that element's sites, in the structure's order.", "The formation energy is relative to bcc Rb, bcc Li, fcc Pb and trigonal Se.", "Our list of phases has no other structure of this formula, so none was compared.", "Without spin–orbit coupling, the gap in r²SCAN+rVV10 of a compound of Pb, Bi or Po can be far wider than the real one, as it is in PbTe and Bi₂Te₃.", "With spin–orbit coupling a gap in r²SCAN+rVV10 is usually too narrow, so it needn't be nearer the real one than the gap without."], "values": {"formation_energy_eV_per_atom": -1.062, "energy_above_hull_meV_per_atom": 42, "cohesive_energy_eV_per_atom": 3.25, "band_gap_eV": 1.74, "gap_is_direct": false, "least_direct_gap_eV": 1.82, "density_g_per_cm3": 4.84, "volume_Å3_per_atom": 31.41, "magnetic_order": "none", "formation_energy_with_spin_orbit_eV_per_atom": -1.032, "band_gap_with_spin_orbit_eV": 1.57, "least_direct_gap_with_spin_orbit_eV": 1.64, "dimensions_of_bonding": 2, "is_polar": false, "nearest_neighbours_Å": {"Li–Se": 2.56, "Pb–Se": 2.75, "Rb–Se": 3.37}, "neighbours": {"Rb": "5 Se (1 at 3.37, 2 at 3.44 and 2 at 3.48 Å)", "Li": "4 Se (2 at 2.56, 1 at 2.57 and 1 at 2.60 Å) [LiSe₄ tetrahedron, angles 106 to 119°]", "Pb": "4 Se (1 at 2.75, 2 at 2.88 and 1 at 3.46 Å) and 2 Li at 3.43 Å [PbSe₄, with angles of 84, 93, 100 and 130°]", "Se1": "1 Li at 2.57 Å, 2 Pb at 2.88 Å and 3 Rb (1 at 3.37 and 2 at 3.48 Å)", "Se2": "3 Li (2 at 2.56 and 1 at 2.60 Å), 2 Pb at 2.75 and 3.46 Å and 2 Rb at 3.44 Å"}, "shortest_distances_of_other_pairs_Å": {"Li–Li": 3.07, "Rb–Li": 3.57}, "lowest_mixture_of_other_formulas": [{"formula": "RbLiSe", "space_group": "P4/nmm", "share_of_atoms": 0.6, "formation_energy_eV_per_atom": -1.394, "structure_is_from": "the Materials Project"}, {"formula": "PbSe", "space_group": "Fm-3m", "share_of_atoms": 0.4, "formation_energy_eV_per_atom": -0.669, "structure_is_from": "the Materials Project"}], "energy_above_that_mixture_meV_per_atom": 42}, "structure": {"cell": {"a": 15.249, "b": 4.403, "c": 9.366, "beta": 87.24}, "sites": [["Rb", "4i", 0.1765, 0, 0.1919], ["Li", "4i", 0.193, 0, 0.5707], ["Pb", "4i", 0.4531, 0, 0.2678], ["Se", "4i", 0.1465, 0, 0.8381], ["Se", "4i", 0.3629, 0, 0.5296]], "relaxed_in": "r²SCAN+rVV10", "before_relaxation": {"source": "a calculated one from the Alexandria database", "space_group": "C2/m", "cell": {"a": 15.931, "b": 4.51, "c": 9.58, "beta": 91.8}, "sites": [["Rb", "4i", 0.1782, 0, 0.1821], ["Li", "4i", 0.1941, 0, 0.5637], ["Pb", "4i", 0.4433, 0, 0.2923], ["Se", "4i", 0.1515, 0, 0.8244], ["Se", "4i", 0.3593, 0, 0.5455]]}}, "notes_on_the_results": {"notes": ["DFT reaches this structure both by itself and after a learned potential has taken the relaxation's first steps. No distortion of lower symmetry was looked for, except any that an order of spins or orbitals brings, so the crystal may be unstable against one.", "Through its 4 Se, Li shares edges with 2 Li and 2 Pb, and corners with 2 Li (Li–Se–Li 119°) and 4 Pb. Through its 4 Se, Pb shares edges with 2 Li and 1 Pb, and corners with 4 Li and 2 Pb (Pb–Se–Pb 100°). That count leaves out Rb.", "The strongest bonds, judged by their lengths, form layers, and the shortest contact between those is Pb–Se at 3.46 Å.", "No moments survive from a start with parallel spins.", "The band gap is indirect, from a point near k = (1, 0.17, 0) to the zone-boundary point k = (1, 0, 0). At their nearest, the two edges' k-points lie 0.24 Å⁻¹ apart. The least direct gap lies at the zone-boundary point k = (1, 0, 0). Here k is in the reciprocal axes of the conventional cell."]}, "run_times": {"relaxation_and_ground_state": ["The learned potential PET-MAD, first guess at the structure, which DFT may not use (10 atoms): 12 s on 4 vCPUs (Intel Xeon).", "r²SCAN+rVV10 single point, 3 runs (10 atoms): from 12 s (24 k-points) to 17 s (30 k-points, spin-polarised) on 4 vCPUs (Intel Xeon), summing to 45 s.", "r²SCAN+rVV10 single point (10 atoms, 144 k-points): 11 s on 16 vCPUs (AMD EPYC).", "r²SCAN+rVV10 relaxation (10 atoms, 30 k-points, 9 steps): 11 s on 16 vCPUs (AMD EPYC).", "r²SCAN+rVV10 relaxation, 2 runs (10 atoms, 24 k-points): 7 s (2 steps) and 40 s (7 steps) on 4 vCPUs.", "r²SCAN+rVV10 single point with band energies (10 atoms, 30 k-points, bands at 86 k-points): 8 s on 16 vCPUs (AMD EPYC).", "r²SCAN+rVV10 single point with band energies (10 atoms, 30 k-points, bands at 19 k-points): 14 s on 4 vCPUs (Intel Xeon).", "r²SCAN+rVV10+SOC single point with band energies, 2 runs (10 atoms, 24 k-points): 9 s (with a search for the band edges over many further k-points) and 10 s (bands at 11 k-points) on 16 vCPUs.", "Together these used 21 vCPU-minutes."]}}